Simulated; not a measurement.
{"formula": "NiSb(PO4)2", "space_group": "P2_1/m", "property": "altermagnetism and spin splitting", "method": {"name": "r²SCAN+U (U = 2.4 eV on Ni)", "program": "dft", "known_error": "Its classing of a given order agreed with a second analysis for all 137 antiferromagnets in our tests, so it is as sure as the calculated order and structure."}, "notes": ["The values leave out spin–orbit coupling.", "The remaining notes are on the crystal's structure and ground state.", "In our tests on oxides of divalent Mn or Ni, the gap in r²SCAN with a U was mostly too narrow, by up to 1.8 eV.", "r²SCAN+U can choose the wrong magnetic order, or give one to a crystal that really has none."], "caution": "The crystal's structure or ground state is in some doubt; see the notes after the results.", "values": {"is_altermagnet": false, "largest_spin_moment_within_a_sphere_μB": 1.72}, "structure": {"cell": {"a": 4.794, "b": 6.113, "c": 9.815, "beta": 93.14}, "sites": [["Ni", "2e", 0.0892, 0.25, 0.2261], ["Sb", "2e", 0.4214, 0.25, 0.714], ["P", "2e", 0.6506, 0.25, 0.4112], ["P", "2e", 0.8763, 0.25, 0.9106], ["O", "2e", 0.1883, 0.25, 0.882], ["O", "2e", 0.3372, 0.25, 0.392], ["O", "2e", 0.7348, 0.25, 0.5646], ["O", "2e", 0.8418, 0.25, 0.0607], ["O", "4f", 0.282, 0.5552, 0.1668], ["O", "4f", 0.209, 0.5553, 0.6627]], "relaxed_in": "r²SCAN+U (U = 2.4 eV on Ni)", "starting_structure": "a calculated one from the Materials Project"}, "ground_state": {"method": "r²SCAN+U", "program": "dft", "energy_above_hull_meV_per_atom": 118, "magnetic_order": "antiferromagnetic"}, "notes_on_the_results": {"notes": ["In the calculated order, spins are opposed in all of the Ni–Ni pairs at 4.79 Å and in half at 5.42 Å. The real crystal's pattern can be another.", "It isn't an altermagnet, since a translation takes one spin's atoms to the other's, which makes the two spins' bands the same at every k-point. None of the orders that were searched is one.", "The remaining notes are on the crystal's structure and ground state.", "In its magnetic order, a distortion strains the crystal by up to 0.2% and shifts atoms by up to 0.03 Å, which is averaged out in the structure that is given."]}}